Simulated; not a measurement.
{"film": "amorphous In–Zn oxide (In:Zn = 1:2)", "defect": "two H in an oxygen vacancy", "method": "Plane-wave PAW DFT in VASP 6.6.1, with the potentials In_d, Ga_d_GW, Zn, O and H, at 450 eV, in a periodic amorphous cell of about 72 metal atoms, made self-consistent at the one k-point (¼, ¼, ¼). Each run begins with a rough one in PBEsol, which in a charged cell gives a BRMIX warning, as it starts from neutral atoms. Every run is a single point at a structure that r²SCAN relaxed in our DFT code, in a cell that a learned potential had quenched. A defect's structure is a minimum from a search about one site. It needn't be the lowest there, nor its charge the stable one. The cell has one defect for about 100 O, and a uniform background cancels any charge. Its O are matched to the perfect film's by the least movement, which also names any vacant site, and a distance from the defect is from the nearest of that site and its H. r²SCAN and LAK are meta-GGAs, and HSE06 is a screened hybrid. A shift is a core electron's binding energy, as XPS sees it, less its element's mean in the perfect cell. An initial-state shift has no hole, and is that of the depth of r²SCAN's 1s level, for the metals too. A shift with the hole comes from the cost in total energy of taking an electron from one atom's O 1s, In 3d, Ga 2p or Zn 2p shell and out of the cell, while the valence electrons relax, without spin, and the atoms and the other core electrons are held. That cost less the 1s level's depth is set against its mean over eight O, or two atoms of that metal, drawn at random from the perfect cell, and the difference is added to the initial-state shift. A defect's cell is aligned with the perfect one on the levels of the half of the atoms that lie furthest from the defect. The atoms described are any hydroxyl's O, the nearest metal to any H on metal and, where electrons are trapped, the nearby metal or pair of metals whose spheres gain most s electrons in r²SCAN. Beside an H, those must also match the metals that hold the electrons in our DFT code. If that leaves no O or no metal, the most changed one is added, which is that within 4 Å whose 1s level the defect moves most, up or down. In, Ga and Zn count as bonded to O within 2.65, 2.35 and 2.5 Å, and to H within 2.45, 2.2 and 2.25, and H to O within 1.3.", "film's_making": "The film is modelled by 7 cubic, periodic and stoichiometric cells of 156 atoms, with no surface and no hydrogen of their own. A learned potential cooled each from a melt, at 10 K/ps from 1,900 to 700 K, at no pressure. 1 more of this film's cells was dropped for beginning to crystallise. r²SCAN relaxed the cells to zero pressure, though a cube keeps a shear stress of about 1 GPa, and aged them: it put a vacancy (neutral, and +2) or a proton at each O, or a hydride beside each metal atom, relaxed, undid that and relaxed again, and kept any form that was over 0.04 eV lower with no O–O or metal–metal bond. A wider search can still find lower ones. A sputtered or ALD film isn't made so, and its structure may differ.", "known_errors": "An initial-state shift can have the wrong sign beside a defect: in our first 450 or so defects, r²SCAN's hole added 0.4 to 1.0 eV at a hydroxyl, and took 0.3 to 1.0 eV from a metal with trapped electrons, 0.2 ± 0.1 from a hydride's metal and 0.1 ± 0.2 from an O beside a vacancy. Beside a charged defect that was alone, with no free carriers, the shifts would be roughly 0.2 eV higher for each positive charge and lower for each negative one, which can be 100% of them, and that isn't added. The few drawn atoms leave the zero of the shifts with a hole unsure by about 0.04 eV, or 8% of a shift of 0.5 eV. In five defects' cells, a cutoff of 600 eV or four k-points moved r²SCAN's shifts by at most 0.01 eV, or 2% of their mean size. Between gases, such shifts were within about 5% of those of PySCF with all electrons, though each metal had only two or three gases. No larger cell was tried, and no second code has repeated a film.", "lab_check": "Against hydroxyls' measured O 1s shifts in eight crystalline hydroxides and oxyhydroxides, r²SCAN's were 14% (0.16 eV) off on average, mostly too small, which passes our bar of 25%. LAK's and HSE06's were 12% off. In amorphous InGaZnO₄, ZnGa₂O₄ and ZnAl₂O₄, seven separations of O 1s from a metal's line, less the same in that metal's own oxide, were 92% (0.23 eV) off in r²SCAN, which misses that bar, though the sources themselves scatter by 0.1 to 0.3 eV. The shifts of metal–metal bonds in GaSe and InSe had the right sign and were 33% too small, but are too few for a test. No shift at a vacancy or a hydride was checked.", "series": "XPS shifts: pairs of H in oxygen vacancies in amorphous In–Zn oxide (In:Zn = 1:2)", "cell": {"name": "cell 2, site 96", "atoms_with_no_defect": "In24 Zn48 O84", "side_Å": 12.53, "film's_density_g/cm³": 6.17}, "charge": "0", "hydrogen_is": "two H on metals", "metals_about_the_vacant_site_in_the_perfect_film": "In4", "atoms_within_4_Å_of_the_defect_or_described_below,_by_their_numbers_in_this_cell,_xyz_in_Å": "the vacant site: -2.29 2.66 -2.39; H 155: 0.00 0.00 0.00; H 156: -1.95 1.08 1.42; Zn 41: -2.85 2.41 1.91; O 140: -2.00 2.68 -0.71; Zn 33: -1.29 0.14 2.73; Zn 56: 0.16 -1.75 0.25; In 18: -1.68 0.67 -0.47; In 15: -4.00 3.49 -1.17; Zn 42: 1.48 1.71 0.39; O 83: -3.60 4.52 -3.09; O 139: -3.44 -0.60 2.49; O 97: 1.47 1.44 -1.48; O 92: -4.55 1.57 -1.83; O 134: 0.56 1.17 2.26; In 6: -1.78 0.76 -4.13; In 8: -1.67 5.19 -2.79; O 109: -0.81 -1.60 1.94; O 104: -1.33 -0.19 -2.33; O 85: -1.33 3.70 2.18; O 124: -3.43 1.97 3.64; O 131: -0.11 2.06 -4.12; O 133: 2.09 -1.87 0.49; O 122: -0.11 4.40 -1.71; O 118: -3.10 -0.98 -0.27; Zn 53: 0.70 2.81 -2.56; O 149: -0.42 -2.71 -1.34; O 114: -2.71 2.09 -5.53; Zn 49: 0.04 -1.39 -2.90; In 20: 2.13 -0.17 2.42; O 152: -4.42 3.20 0.99; In 17: -3.44 4.09 -5.18; O 74: -2.98 5.26 -0.33; O 123: -1.32 4.82 -4.82; In 3: -0.98 4.38 0.23; O 120: -1.58 0.09 4.67; Zn 50: -2.30 -2.08 -1.65; Zn 43: -5.30 -0.02 2.20; In 12: -2.96 -2.38 1.52; O 128: 3.31 0.96 1.10; O 75: -3.53 -0.28 -4.17; In 10: 0.67 3.21 2.95; O 129: -5.39 2.91 -4.53; Zn 32: -2.15 2.00 5.07; Zn 38: 2.96 -2.20 -1.29; Zn 46: -4.79 -0.17 -0.98; Zn 61: -6.15 2.01 -2.79; O 125: 1.37 3.61 0.88; In 7: -3.72 -0.66 4.55", "about_this_form": ["A wider search in r²SCAN has since found a lower form at this site and charge."], "atoms": [{"line": "O 1s of atom 140", "is": "the most changed O within 4 Å", "neighbours_(and_how_many_O_each_metal_has)": "In at 2.06 Å (3 O), In at 2.19 Å (6 O), In at 2.20 Å (6 O)", "from_the_defect_Å": 1.71, "in_the_perfect_film": "Zn at 1.96 Å (4 O), Zn at 2.03 Å (4 O), In at 2.06 Å (5 O), In at 2.46 Å (6 O)", "moved_from_there_Å": 1.38, "initial-state_shift_in_r²SCAN_eV": -0.31, "of_which_the_change_from_the_perfect_film_eV": -0.65, "shift_with_the_hole_eV": {"r²SCAN": -0.5, "LAK": -0.49, "HSE06": -0.5}}, {"line": "Zn 2p of atom 56", "is": "the nearest metal to an H on metal", "neighbours": "O at 1.94, 1.95 and 1.96 Å; H at 1.78 Å; nearest metal Zn at 3.12 Å", "from_the_defect_Å": 1.78, "in_the_perfect_film": "O at 1.90, 1.91 and 1.92 Å; nearest metal Zn at 2.92 Å", "moved_from_there_Å": 0.37, "initial-state_shift_in_r²SCAN_eV": 0.41, "of_which_the_change_from_the_perfect_film_eV": -0.34, "shift_with_the_hole_eV": {"r²SCAN": 0.11, "LAK": 0.05, "HSE06": 0.1}}, {"line": "Zn 2p of atom 41", "is": "the nearest metal to an H on metal", "neighbours": "O at 1.88, 1.98 and 2.01 Å; H at 1.68 Å; nearest metal Zn at 2.88 Å", "from_the_defect_Å": 1.68, "in_the_perfect_film": "O at 1.85, 1.96, 2.05 and 2.05 Å; nearest metal Zn at 2.83 Å", "moved_from_there_Å": 0.22, "initial-state_shift_in_r²SCAN_eV": 0.33, "of_which_the_change_from_the_perfect_film_eV": 0.03, "shift_with_the_hole_eV": {"r²SCAN": 0.03, "LAK": -0.04, "HSE06": -0.01}}], "other_atoms_within_4_Å": {"columns": "the atom (and its neighbours), its distance from the defect in Å, its initial-state shift in r²SCAN, and the change in that from the perfect film, in eV", "rows": ["Zn 33 (4 O and 1 H, was 4 O) 1.74 0.34 -0.12", "In 18 (3 O and 2 H, was 5 O) 1.86 0.38 0.14", "In 15 (6 O) 2.25 -0.22 -0.48", "Zn 42 (4 O) 2.29 0.52 0.04", "O 83 (In3Zn) 2.37 0.21 0.41", "O 139 (In2Zn2) 2.49 -0.38 -0.48", "O 97 (InZn2) 2.53 0.08 -0.12", "O 92 (InZn2, was In2Zn2) 2.56 -0.40 -0.43", "O 134 (In2Zn2) 2.60 0.43 -0.33", "In 6 (5 O, was 6 O) 2.62 -0.26 0.04", "In 8 (4 O, was 6 O) 2.64 0.29 0.26", "O 109 (InZn3) 2.64 0.03 -0.24", "O 104 (In2Zn2) 2.69 -0.12 0.03", "O 85 (In3Zn) 2.80 0.14 0.14", "O 124 (Zn3) 2.81 -0.79 -0.20", "O 131 (In2Zn2) 2.85 0.21 0.09", "O 133 (In2Zn2) 2.85 0.28 -0.08", "O 122 (In2Zn2) 2.87 0.43 0.00", "O 118 (In2Zn2) 2.90 0.21 -0.04", "Zn 53 (4 O) 3.00 -0.26 -0.06", "O 149 (Zn4) 3.05 -0.15 -0.33", "O 114 (In3Zn) 3.21 0.08 0.14", "Zn 49 (4 O) 3.22 0.50 -0.13", "In 20 (5 O) 3.22 0.60 0.05", "O 152 (InZn3) 3.28 0.32 0.00", "In 17 (6 O) 3.34 -0.01 -0.04", "O 74 (In2Zn2, was In3Zn2) 3.39 -0.07 -0.33", "O 123 (In3Zn) 3.39 0.39 0.10", "In 3 (6 O) 3.40 -0.17 -0.16", "O 120 (InZn3) 3.42 -0.08 -0.01", "Zn 50 (4 O) 3.51 -0.05 -0.05", "Zn 43 (4 O) 3.60 0.28 0.01", "In 12 (6 O) 3.61 -0.39 -0.27", "O 128 (InZn3, was InZn2) 3.61 0.50 0.44", "O 75 (In2Zn) 3.66 -0.50 -0.04", "In 10 (6 O) 3.71 0.05 -0.08", "O 129 (In3Zn) 3.77 -0.03 -0.05", "Zn 32 (4 O) 3.77 -0.32 -0.02", "Zn 38 (4 O) 3.90 0.12 0.01", "Zn 46 (4 O) 3.92 0.04 -0.22", "Zn 61 (4 O) 3.93 -0.13 -0.32", "O 125 (In2Zn2) 3.96 0.21 0.09", "In 7 (5 O) 3.99 -0.04 -0.17"]}, "initial-state_shifts_in_r²SCAN_of_the_cell's_83_O": {"mean_change_from_the_perfect_film_of_the_24_within_4_Å_eV": -0.08, "greatest_eV": {"here": 0.75, "at_the_same_sites_in_the_perfect_film": 0.76}, "number_over_+0.8_eV": {"here": 0, "at_the_same_sites_in_the_perfect_film": 0}}, "mean_seconds_for_one_hole_on_16_vCPUs,_with_the_last_two_starting_from_r²SCAN's_orbitals": {"the start in PBEsol": 187, "r²SCAN": 334, "LAK": 498, "HSE06": 1640}, "run_times": ["r²SCAN ground state, with core levels and field gradients, in VASP, 2 runs (156 to 157 atoms): 508 to 625 s each on 16 vCPUs (AMD EPYC).", "single points with a core hole in r²SCAN, then LAK, then HSE06, in VASP, 3 runs (157 atoms): 1,867 to 3,701 s each on 16 vCPUs (AMD EPYC, Intel Xeon).", "LAK ground state, with core levels and field gradients, in VASP (157 atoms): 537 s on 16 vCPUs (AMD EPYC).", "HSE06 ground state, with core levels and field gradients, in VASP (157 atoms): 2,545 s on 16 vCPUs (AMD EPYC)."]}